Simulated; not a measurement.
{"material": "amorphous Si₆₅La₃₀B₅ oxide", "nominal_atomic_percent": {"B": 1.77, "La": 10.62, "O": 64.6, "Si": 23.01}, "how_its_cells_were_made": "The learned potential PET-MAD-S 1.6 cooled 6 melts of about 98 atoms (starting temperature 4000 to 4400 K) at 110 to 120 K/ps, with its pressure corrected to DFT's, to 45% of their starting temperature, and then to 300 K in a few ps. VASP, in r²SCAN+rVV10 without spin, then relaxed each glass's atoms and volume at 0 K. Springs kept the hot anions from pairing. So fast a quench leaves more disorder than a real glass has, and the composition may really crystallise or unmix.", "cell": "Number 6 of 6. One cell's values scatter about the glass's.", "atoms_in_the_cell": {"B": 2, "La": 10, "O": 62, "Si": 22}, "structure": {"method": "A learned potential's quench, last relaxed in r²SCAN+rVV10 by our DFT code.", "cubic_cell_side_angstrom": 10.933, "positions_angstrom": {"B": [[10.83, 6.86, 0.87], [2.92, 1.48, 3.96]], "La": [[7.9, 4.31, 5.41], [9.3, 5.48, 8.91], [0.66, 9.34, 7.16], [2.13, 3.77, 1.57], [9.46, 10.22, 1.25], [4.02, 8.77, 9.27], [0.11, 7.15, 3.71], [4.02, 1.38, 8.53], [6.66, 8.43, 3.51], [9.28, 3.81, 2.2]], "O": [[3.35, 8.76, 0.47], [7.98, 8.38, 1.49], [4.45, 7.98, 6.68], [2.24, 5.92, 2.84], [1.25, 4.31, 5.86], [0.34, 6.42, 10.51], [8.59, 1.45, 7.65], [0.13, 3.4, 0.4], [7.22, 5.08, 3.06], [8.38, 2.39, 3.85], [8.14, 6.6, 10.39], [6.99, 7.73, 7.01], [10.1, 2.86, 5.97], [6.71, 2.31, 9.56], [6.64, 4.09, 0.72], [2.82, 5.54, 9.75], [8.11, 10.6, 3.23], [5.4, 10.79, 9.61], [9.24, 3.02, 9.61], [9.54, 8.44, 7.34], [6.3, 8.59, 10.42], [2.27, 10.64, 9.13], [10.85, 8.14, 1.27], [0.25, 0.68, 7.18], [1.83, 0.63, 4.04], [0.46, 3.18, 3.42], [1.52, 10.72, 0.79], [5.3, 9.71, 4.78], [6.12, 6.63, 1.18], [0.32, 9.4, 4.61], [3.61, 4.9, 4.76], [1.83, 7.88, 8.82], [5.15, 6.29, 8.5], [6.72, 1.0, 5.22], [3.06, 2.41, 3.03], [3.05, 5.7, 7.28], [9.97, 4.96, 4.44], [1.1, 6.98, 5.89], [8.18, 10.44, 10.27], [7.71, 3.94, 7.81], [5.75, 5.6, 6.07], [5.7, 1.63, 2.94], [2.2, 9.21, 2.85], [4.33, 3.77, 7.37], [4.96, 2.07, 0.5], [8.55, 7.74, 4.82], [2.47, 1.96, 10.31], [8.88, 6.01, 6.75], [4.57, 4.85, 2.28], [10.43, 5.86, 1.71], [5.59, 3.26, 5.13], [4.71, 7.09, 3.67], [4.25, 10.43, 7.26], [2.7, 9.48, 5.46], [10.93, 0.94, 10.08], [3.94, 1.29, 4.93], [9.27, 0.43, 5.4], [4.7, 4.0, 9.75], [0.71, 5.59, 8.15], [6.31, 10.77, 1.1], [9.23, 1.71, 1.0], [3.86, 0.03, 1.89]], "Si": [[6.13, 5.17, 1.9], [9.87, 1.33, 6.59], [6.63, 10.24, 10.5], [3.99, 5.05, 8.6], [4.64, 4.39, 5.86], [10.17, 2.21, 10.73], [1.6, 0.61, 10.29], [5.61, 6.92, 7.04], [1.49, 6.43, 9.36], [5.79, 3.18, 10.61], [8.13, 0.85, 4.33], [7.22, 7.52, 0.35], [5.46, 1.72, 4.53], [8.56, 7.57, 6.43], [4.27, 9.49, 5.95], [1.75, 9.96, 4.22], [1.54, 5.67, 6.68], [0.07, 3.75, 4.87], [8.01, 2.59, 8.6], [3.76, 5.86, 3.41], [5.19, 0.88, 1.61], [2.75, 9.84, 1.46]]}}, "density": {"method": "The volume that VASP's r²SCAN+rVV10 gave after the learned potential's quench.", "known_error": "It was 4% from the measured density (root mean square) in 45 oxide glasses and dense films.", "g_per_cm3": 3.84}, "thermal_conductivity": {"method": "Calculated by the harmonic theory of Allen and Feldman, in r²SCAN+rVV10 without spin, by our plane-wave PAW DFT code. That relaxed the cell's atoms again at its volume, to 0.003 eV/Å, and found its force constants by perturbation theory, at 500 eV and Γ. They were interpolated to 4×4×4 wavevectors, with the long-ranged forces of the Born charges. A mode's diffusivity sums its couplings to the others by the heat flux, and we gave that sum's delta function a Gaussian's standard deviation of 1.4 meV, which is four spacings of the lower half of the modes. The modes have Bose–Einstein statistics, and the structure is frozen at every temperature. Anharmonicity, the long free paths of sound waves, any electrons' heat and a film's interfaces are left out.", "known_error": "It usually reads low, and it failed its check on films. For about 55 bulk oxide glasses at room temperature, it gave a median 0.8 of the measured value, and 0.65 to 1.1 for eight in ten. About a quarter of those were measured as diffusivities, which we multiplied by our own heat capacities. For 19 oxide and nitride films the median was 0.8 too, but that range was 0.5 to 1.6, and it predicted the changes between one laboratory's films no better than assuming none. In–Zn and In–Ga–Zn oxides read 0.45 to 0.75, and no oxide of Hf or Zr could be checked. Other temperatures are nearly unchecked, and the cold values can be much lower still, as Si₃N₄'s was at 100 K.", "at_300_k_w_per_m_k": 0.659, "along_x_y_and_z_at_300_k_w_per_m_k": [0.632, 0.651, 0.694], "by_temperature_w_per_m_k": {"100 K": 0.345, "150 K": 0.466, "200 K": 0.55, "250 K": 0.612, "300 K": 0.659, "400 K": 0.725, "500 K": 0.766, "600 K": 0.793}}, "dielectric_response": {"method": "Perturbation theory in r²SCAN+rVV10 by our DFT code, on a shifted 2×2×2 mesh, with the ions' part from the harmonic modes at Γ. One soft mode can dominate that part in a cell.", "known_error": "These weren't themselves checked against measurements. In 356 oxide cells both constants were a median 2% above those of a method in VASP, whose static constant erred by about 25% against measured oxides. That one was 1.6 to 1.8 times too high for five of nine films with much La or Zr, and only 0.4 to 0.6 of the four highest measured constants, those of Nb₂O₅, SrTa₂O₆, LaLuO₃ and a bismuth borate.", "electronic_dielectric_constant": 2.9, "static_dielectric_constant": 9.85, "mean_born_charges_e": {"B": 2.35, "La": 3.95, "O": -1.88, "Si": 3.29}}, "run_times": ["r²SCAN+rVV10 relaxation, perturbation theory with a field and Allen–Feldman sums in our DFT code (96 atoms): 377 s on 16 vCPUs (AMD EPYC)."]}